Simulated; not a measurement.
{"formula": "RbH2PO4", "space_group": "I-42d", "property": "band gap", "method": {"name": "HSE06, without phonons or spin–orbit coupling, but for the values that name the coupling", "program": "dft"}, "notes": ["HSE06's band edges were sought on its k-mesh, at points where the ground state's bands lie at or near their edges, and where its own levels pointed to a narrower gap. So a place that symmetry doesn't fix is usually taken from those bands, and is only rough.", "Coordinates of k are in the reciprocal axes of the conventional cell.", "The remaining notes are on the crystal's structure and ground state.", "A real form can lie above another if it is made at high pressure or temperature. DFT can also misrank two forms, as r²SCAN puts rutile above anatase, and hcp Co above bcc."], "caution": "The crystal's structure or ground state is in some doubt; see the notes after the results.", "values": {"band_gap_eV": 7.33, "gap_type": "indirect, but nearly direct", "valence_top_at": "near k = (0.25, 0.25, 0)", "conduction_bottom_at": "Γ", "least_direct_gap_eV": 7.35, "least_direct_gap_at": "Γ", "band_gap_with_spin_orbit_eV": 7.32}, "structure": {"cell": {"a": 7.565, "c": 7.265}, "sites": [["Rb", "4a", 0, 0, 0], ["H", "8d", 0.3639, 0.25, 0.125], ["P", "4b", 0, 0, 0.5], ["O", "16e", 0.0916, 0.6406, 0.8711]], "relaxed_in": "r²SCAN", "starting_structure": "a calculated one from the Materials Project"}, "ground_state": {"method": "r²SCAN", "program": "dft", "energy_above_hull_meV_per_atom": 10, "band_gap_eV": 6.21, "magnetic_order": "none"}, "notes_on_the_results": {"notes": ["At their nearest, the two edges' k-points lie 0.30 Å⁻¹ apart.", "The gap with spin–orbit coupling is HSE06's, less the 0.01 eV that the coupling takes from the gap in r²SCAN on this structure.", "The remaining notes are on the crystal's structure and ground state.", "The crystal lies 10 meV per atom above another structure of this formula, one from the Materials Project in space group Fdd2."], "on_the_method": {"known_error": "In our tests on 19 crystals other than halides to which it gave over 6 eV, HSE06 missed the measured gap, mostly an edge of absorption, by 0.65 eV on average, and was usually too narrow."}}, "run_times": {"this_property": ["HSE06 single point with band energies (16 atoms, 3×3×3 k-mesh, bands at 5 k-points): 13 s on 16 vCPUs (AMD EPYC).", "r²SCAN+SOC single point with band energies (16 atoms, 45 k-points, with a search for the band edges over many further k-points): 23 s on 16 vCPUs (AMD EPYC).", "Together these used 9.6 vCPU-minutes.", "Of these, the runs added for a study of the band edges with spin–orbit coupling (methods run: r²SCAN+SOC) used 6.1 vCPU-minutes.", "A calculation may also rest on runs that weren't added for it."]}}